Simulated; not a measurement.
{"formula": "InBF4", "space_group": "Pnma", "property": "surface energy and band edges", "of": {"face": "(0 0 1)", "termination": "F, with F at 0.29 Å and In at 0.82 Å beneath it as cut"}, "method": {"name": "r²SCAN on a slab, with HSE06 for the band edges that are marked so", "program": "dft", "known_error": "In our tests on ten faces, ionisation energies were on average 0.4 eV off in HSE06 and 0.8 in r²SCAN, and up to 1.1 and 1.7 too low (MgO), and seven faces' affinities 0.3 and 0.4 eV off on average, and up to 0.9 and 1.2; the surface energy is untested."}, "notes": ["The band edges are the crystal's own, and leave out the face's states in the gap.", "The cut breaks 15.8 In–F (2.82 to 3.09 Å) bonds per nm², for the two new faces together.", "The slab is bare and stoichiometric. A learned potential (PET-OMat) chose its cut and starting positions, from which r²SCAN relaxed it, with its middle held. A reconstruction may have been missed.", "The remaining notes are on the crystal's structure and ground state.", "The gap of a halide in r²SCAN is typically 25 to 35% too narrow, by our tests."], "caution": "Some of these results are doubtful; see the notes after them.", "structure": {"cell": {"a": 9.054, "b": 5.606, "c": 7.282}, "sites": [["In", "4c", 0.184, 0.25, 0.1697], ["B", "4c", 0.0694, 0.25, 0.6844], ["F", "4c", 0.1858, 0.25, 0.557], ["F", "4c", 0.4333, 0.25, 0.9038], ["F", "8d", 0.0821, 0.0458, 0.7967]], "relaxed_in": "r²SCAN", "starting_structure": "a measured one from the Crystallography Open Database", "slab": {"atoms": 72, "thickness_A": 21.8, "surface_cell": {"a": 5.61, "b": 9.05, "gamma": 90.0}}}, "values": {"surface_energy_J_per_m2": 0.093, "ionisation_energy_eV": 7.16, "electron_affinity_eV": 2.5, "ionisation_energy_hse06_eV": 7.5, "electron_affinity_hse06_eV": 2.14, "gap_at_face_eV": 4.5, "filled_surface_states_above_valence_top_eV": 0.16, "tensile_surface_stress_averaged_over_directions_N_per_m": 0.2, "outer_atoms_move_out_from_slab_middle_A": {"F": -0.05}}, "ground_state": {"method": "r²SCAN", "program": "dft", "energy_above_hull_meV_per_atom": 0, "magnetic_order": "none"}, "notes_on_the_results": {"notes": ["The face is weakly bound and r²SCAN lacks long-range dispersion forces, so its surface energy may be too low."]}, "run_times": {"this_property": ["The learned potential PET-OMat, first guess at the structure, which DFT may not use (24 atoms): 8 s on 4 vCPUs (Intel Xeon).", "The learned potential PET-OMat, screening and relaxations of candidate slabs, 5 runs: from 2.1 min (at most 128 atoms, 1 face) to 10 min (at most 128 atoms, 12 faces) on 16 vCPUs (AMD EPYC), summing to 24 min.", "r²SCAN relaxation in a fixed cell, 6 runs (cell with vacuum): from 26 s (48 atoms, 6 k-points, 8 steps) to 46 s (48 atoms, 6 k-points, 10 steps) on 16 vCPUs (AMD EPYC), summing to 3.3 min.", "r²SCAN single point, 6 runs (cell with vacuum): from 13 s (48 atoms, 12 k-points) to 20 s (48 atoms, 8 k-points) on 16 vCPUs (AMD EPYC), summing to 95 s.", "r²SCAN single point, 5 runs: from 11 s (24 atoms, 36 k-points) to 25 s (48 atoms, 6 k-points, cell with vacuum) on 4 vCPUs (AMD EPYC), summing to 89 s.", "r²SCAN single point with band energies, 2 runs (72 atoms, 12 k-points, cell with vacuum): 35 s (bands at 22 k-points) and 41 s (bands at 18 k-points) on 16 vCPUs (AMD EPYC).", "r²SCAN single point with band energies, 2 runs (24 atoms, bands at 1 k-point): 8 s (18 k-points) and 15 s (24 k-points) on 4 vCPUs (AMD EPYC).", "HSE06 single point with band energies (24 atoms, 18 k-points, bands at 4 k-points): 16 s on 16 vCPUs (AMD EPYC).", "HSE06 single point, 2 runs (48 atoms, 6 k-points, cell with vacuum): 54 to 56 s each on 16 vCPUs (AMD EPYC).", "Together these used 8.6 vCPU-hours.", "These runs were for 4 cuts of its faces together."]}}